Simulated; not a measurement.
{"formula": "Pr2NiO4", "space_group": "Cmce", "property": "magnetic ground state among collinear orders", "method": {"name": "r²SCAN+U (U = 2.4 eV on Ni)", "program": "our DFT code", "known_error": "On oxides and halides with a U in our tests, it told rightly whether a magnet has a net moment or is an antiferromagnet in 158 of 184, missed measured ordered moments by 0.3 μB on average, and gave an order to 10 of 11 that really have none. Its competing phases and elements may have used one too. Put on one zero, their energies agreed within 0.13 meV per atom in nine of ten, but about one magnetic run in fifty ended in another state."}, "notes": ["The moments are spins alone, and a site's is that within a sphere whose radius is about 0.4 of its atom's shortest bond.", "A label such as O2 counts that element's sites, in the structure's order.", "Pr is calculated as trivalent, with its 4f electrons held in the core, so their moment and levels are left out. Its PAW file is pslibrary's, regenerated with an added f projector that was set by agreement with VASP.", "Pr's filled 4f level can really lie above the anions' bands, and narrow the gap greatly.", "In our tests on oxides of divalent Mn or Ni, the gap in r²SCAN with a U was mostly too narrow, by up to 1.8 eV."], "caution": "Some of these results are doubtful; see the notes after them.", "values": {"magnetic_order_without_4f_moments": "antiferromagnetic", "kind_of_order_is_decided_in_this_method": true, "net_moment_without_4f_moments_μB_per_formula_unit": 0.0, "site_moments_without_4f_moments_μB": {"Ni": [1.61, -1.61], "O2": [0.04, -0.04]}, "list_of_orders": [{"order": "spins opposed in all of the Ni–Ni pairs at 3.91 Å, none at 5.64 Å, all at 6.73 Å and none at 6.77 Å", "energy_meV_per_magnetic_atom": -120}, {"order": "the ground state's order (spins opposed in all of the Ni–Ni pairs at 3.91 Å, none at 5.64 Å, none at 6.73 Å and all at 6.77 Å)", "energy_meV_per_magnetic_atom": -120}, {"order": "spins opposed in half of the Ni–Ni pairs at 3.91 Å, none at 5.64 Å, half at 6.73 Å and half at 6.77 Å", "energy_meV_per_magnetic_atom": -65}, {"order": "spins opposed in half of the Ni–Ni pairs at 3.91 Å, all at 5.64 Å, half at 6.73 Å and half at 6.77 Å", "energy_meV_per_magnetic_atom": -65}, {"order": "parallel spins", "energy_meV_per_magnetic_atom": 0}]}, "structure": {"cell": {"a": 5.401, "b": 12.328, "c": 5.614}, "sites": [["Pr", "8f", 0, 0.1362, 0.4849], ["Ni", "4a", 0, 0, 0], ["O", "8e", 0.25, 0.4849, 0.25], ["O", "8f", 0, 0.1775, 0.0576]], "relaxed_in": "r²SCAN+U (U = 2.4 eV on Ni)", "starting_structure": "a measured one from the Crystallography Open Database"}, "measured": ["The measured magnetic order of its Ni atoms is antiferromagnetic, at 155 K, by neutron diffraction, on a powder (Fernandezdiaz et al., Zeitschrift für Physik B Condensed Matter, 1991).", "A real order can be non-collinear, or repeat over a longer distance than any of the few arrangements that are calculated."], "ground_state": {"method": "r²SCAN+U", "program": "our DFT code", "energy_above_hull_meV_per_atom": 11}, "notes_on_the_results": {"notes": ["By their coarse meshes of k-points, the list's energies can be several meV off.", "Spins are opposed in all of the Ni–Ni pairs at 3.90 Å and in none at 5.40 Å. The spins form alternating (001) layers, 2.8 Å apart. The pairs that O bridges at over 140° are Ni–O–Ni at 3.90 Å (169°), all opposed.", "This is the lowest state found from nine collinear starts. The list's distances and energies, per Ni, are from rougher runs with fewer k-points, on the structure relaxed from parallel spins. With the two compared states relaxed and with the full k-points, this state lies 122 meV per Ni below parallel spins. The order that is lowest in the list has no final run to set against this one, so the pattern of the opposed spins is in doubt. The list leaves out further states, from −64 up."]}}